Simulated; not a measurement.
{"formula": "Zr4Fe7Si6", "space_group": "Im-3m", "property": "Bader charges", "method": {"name": "r²SCAN, with Bader's analysis of the density", "program": "our DFT code", "known_error": "In our tests on over 100 crystals, our DFT code's and VASP's mean charges of an element differed by 0.01 e in the median, and by about 0.3 e at most, in perchlorates, where our DFT code's match a calculation with all the electrons."}, "notes": ["Sites are numbered by element in the order of the structure's list, and are given only where an element's atoms differ by 0.05 e or more.", "A range is over the atoms of one site, which the magnetic order or its distortion makes unlike.", "A Bader charge is not an oxidation state: in a salt it's usually smaller, and in an alloy it also counts how the atoms share the space.", "Our own script averages the atoms' charges, and gives any maximum of the density on a bond between two like atoms of a non-metal or metalloid to those atoms.", "Electrons between the atoms, as in an electride, count as an atom's unless the density has a maximum there.", "The remaining notes are on the crystal's structure and ground state.", "r²SCAN puts the magnetic metals Cr, Fe and Co too low in energy beside many of their compounds, so one that has been made can seem unstable, most of all where that element is among its competing phases.", "A non-collinear magnetic order, of which none was calculated, may be lower.", "r²SCAN can give a metal moments that are too large, or that the real one lacks, and can choose the wrong order."], "caution": "The crystal's structure or ground state is in some doubt; see the notes after the results.", "values": {"mean_charges_e": {"Zr": 1.58, "Fe": -0.29, "Si": -0.72}, "charges_of_unlike_sites_e": {"Fe1": -0.03, "Fe2": -0.33, "Si": {"from": -0.74, "to": -0.68}}, "mean_basin_volumes_Å3": {"Zr": 13.1, "Fe": 12.9, "Si": 16.4}}, "structure": {"cell": {"a": 7.843}, "sites": [["Zr", "8c", 0.25, 0.25, 0.25], ["Fe", "2a", 0, 0, 0], ["Fe", "12d", 0.25, 0, 0.5], ["Si", "12e", 0.3244, 0, 0]], "relaxed_in": "r²SCAN", "starting_structure": "a calculated one from the Alexandria database"}, "ground_state": {"method": "r²SCAN", "program": "our DFT code", "energy_above_hull_meV_per_atom": 80, "magnetic_order": "antiferromagnetic", "kind_of_order_is_decided_in_this_method": false}, "notes_on_the_results": {"notes": ["The remaining notes are on the crystal's structure and ground state.", "The magnetic order is undecided, since the lowest states are too close to rank with confidence.", "In its magnetic order, a distortion strains the crystal by up to 0.5% and shifts atoms by up to 0.02 Å, which is averaged out in the structure that is given."]}, "run_times": {"this_property": ["Our DFT code, r²SCAN single point with Bader charges (34 atoms, 256 k-points, spin-polarised): 1.7 min on 16 vCPUs (AMD EPYC)."]}}